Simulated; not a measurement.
{"formula": "Y6Ge3SeS2", "space_group": "C2/m", "property": "plasma frequency and Fermi velocity", "method": {"name": "r²SCAN", "program": "The DFT code and BoltzTraP2 26.3.1", "known_error": "In our tests on 28 metals, its plasma frequencies missed the measured ones by 13% in the median and were mostly too high, most of all in the magnets Fe and FeSn, at 1.7 and 2.6 times the measured."}, "notes": ["BoltzTraP2 interpolated the bands from 1453 irreducible k-points. The sums over the Fermi surface are at 300 K, without spin–orbit coupling. The plasma frequency is Drude's, unscreened. All electrons are taken to have one mean free path λ, which isn't calculated. Correlations that make electrons heavier are left out."], "values": {"plasma_frequency_eV": 2.15, "rms_fermi_velocity_1e5_m_per_s": 5.26, "resistivity_times_mean_free_path_1e-16_ohm_m2": 59.2, "lowest_plasma_frequency_eV": 1.9, "highest_plasma_frequency_eV": 2.33, "resistivity_times_mean_free_path_along_best_axis_1e-16_ohm_m2": 50.8, "resistivity_times_mean_free_path_along_worst_axis_1e-16_ohm_m2": 73.7}, "structure": {"cell": {"a": 17.829, "b": 4.079, "c": 8.185, "beta": 103.49}, "sites": [["Y", "4i", 0.1659, 0, 0.0858], ["Y", "4i", 0.1703, 0, 0.5819], ["Y", "4i", 0.5005, 0, 0.2414], ["Ge", "2a", 0, 0, 0], ["Ge", "4i", 0.334, 0, 0.6677], ["Se", "2c", 0, 0, 0.5], ["S", "4i", 0.3327, 0, 0.1659]], "relaxed_in": "r²SCAN", "starting_structure": "a calculated one from the Alexandria database"}, "ground_state": {"method": "r²SCAN", "program": "dft", "energy_above_hull_meV_per_atom": 34, "magnetic_order": "none"}, "notes_on_the_results": {"notes": ["The plasma frequency is 2.33 eV at 13° from [101], 2.19 along b and 1.90 at 26° from c, with a root mean square of 2.15. On their own k-mesh, these sums have 0.15 states per eV and atom at the Fermi level.", "The resistivity times λ is 50.8 × 10⁻¹⁶ Ω m² at 12° from [101], 57.3 along b and 73.7 at 25° from c, with a harmonic mean of 59.2."]}, "run_times": {"this_property": ["r²SCAN single point with band energies, 7 runs (12 atoms, 160 k-points): from 12 s (bands at 85 k-points) to 48 s (bands at 1,453 k-points) on 16 vCPUs (AMD EPYC), summing to 2.8 min.", "BoltzTraP2, band interpolation and Boltzmann transport, 4 runs (12 atoms, 7 bands): from 3 s (205 irreducible k-points) to 9 s (1,453 irreducible k-points) on 4 vCPUs (AMD EPYC), summing to 20 s.", "Together these used 46 vCPU-minutes."]}}